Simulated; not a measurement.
{"formula": "Zn2NiO4", "space_group": "Imma", "property": "lattice thermal conductivity", "of": {"temperature_K": 300}, "method": {"name": "harmonic phonons by finite displacements in r²SCAN+U", "program": "Our DFT code for the forces and phonopy 4.13 for the interpolation, with our own scripts for the force constants and sums", "known_error": "In our tests of r²SCAN, 11 of 136 crystals with a measured structure had an imaginary mode, and in 7 crystals whose lowest mode was at 20i to 73i cm⁻¹, VASP's lay within 9 cm⁻¹ of it."}, "notes": ["The electrons are smeared by 0.15 eV, which weakens any anomaly that comes from the Fermi surface.", "r²SCAN can invent an imaginary mode in a magnetic metal: in our test it gave a stable ferromagnet (hcp Co) a large one, in two programs.", "The k-points can move a metal's low modes far: in our tests a denser mesh raised one by half in one metal, and made a large imaginary one real in another.", "The spectrum is that of this magnetic state, and weak moments that the real metal lacks could hide an instability.", "Wavevectors q are in the reciprocal axes of the conventional cell.", "The remaining notes are on the crystal's structure and ground state.", "r²SCAN+U can choose the wrong magnetic order, or give one to a crystal that really has none."], "caution": "Some of these results are doubtful; see the notes after them.", "values": {"conductivity_W_per_m_K": null}, "structure": {"cell": {"a": 5.761, "b": 5.825, "c": 8.444}, "sites": [["Zn", "4c", 0.25, 0.25, 0.25], ["Zn", "4e", 0, 0.25, 0.6411], ["Ni", "4a", 0, 0, 0], ["O", "8h", 0, 0.0148, 0.2214], ["O", "8i", 0.2221, 0.25, 0.9985]], "relaxed_in": "r²SCAN+U (U = 2.4 eV on Ni)", "starting_structure": "a guess, made by putting other elements into another crystal's structure, and relaxing or resizing it with learned potentials"}, "ground_state": {"method": "r²SCAN+U", "program": "our DFT code", "energy_above_hull_meV_per_atom": 75, "magnetic_order": "ferrimagnetic"}, "notes_on_the_results": {"notes": ["No conductivity was calculated, since the Boltzmann equation needs every phonon to be real.", "The imaginary modes weren't calculated again with more k-points, although too few can make one where the bands are steep.", "There are imaginary modes at 5 of the 5 wavevectors that were calculated. The lowest calculated mode is 710i cm⁻¹ at q = (1/2, 0, 1/2). It has 100% of its kinetic energy on O, and moves the atoms mostly along b. O moves furthest. So the crystal, as calculated, would distort at 0 K.", "With a Hubbard U, so large an imaginary mode probably means that the electrons' calculated state is itself unstable, or nearly so, to an order of charges or orbitals that its cell or symmetry leaves out. It then doesn't show that the real crystal distorts. So none of its frequencies counts as a value.", "The remaining notes are on the crystal's structure and ground state.", "The crystal comes out as a metal with its U, which suits insulators: a U favours moments, and an order of charges or orbitals that would open a gap can be missed."]}, "run_times": {"this_property": ["Our DFT code, r²SCAN+U single point, 65 runs (spin-polarised): from 16 s (14 atoms, 384 k-points) to 2.8 min (28 atoms, 192 k-points) on 16 vCPUs (AMD EPYC), summing to 1.8 h.", "phonopy, phonon spectrum and thermal properties from given force constants (14 atoms): 2 s on 4 vCPUs (AMD EPYC).", "phonopy, phonon density of states from given force constants (14 atoms): 2 s on 4 vCPUs (AMD EPYC).", "Together these used 29 vCPU-hours."]}}